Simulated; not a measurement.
{"series": "dissociative adsorption, as the face changes (reaction: Al(CH₃)₃(g) → Al(CH₃)₂* + CH₃*; crystal: InN; cover of the other sites: none)", "what_changes": "the face", "about": "These values are gathered from the members' own records, and the series may have further members that aren't given here. A pair of members is compared in the methods that have both. The methods disagree on it if two put it in opposite orders, each by more than any stated margin, and it's otherwise too close to tell if one is within that margin. Signs are counted likewise. A percentage is null where the mean size is within the margin. Agreement between methods doesn't show that they're right.", "quantities": [{"quantity": "the barrier from the lowest earlier minimum on the surface to the saddle, in eV", "methods_and_checks": ["Plane-wave PAW DFT on slabs in the DFT code, with no zero-point terms. A learned potential proposed the structures, r²SCAN+rVV10 converged them, and any other method is a single point on those. This sort of step missed our check against measurements. Against 3 measured activation energies of hydrides' and HCl's sticking on Si(001) and Ge(001), with zero-point terms added and the lowest of our mechanisms for each, r²SCAN+rVV10 was off by 0.33 eV on average (98% of their mean size), and too low in each. On the same structures the error was 0.26 eV (77%) in HSE06-D3(BJ), 0.21 eV (62%) in rev-vdW-DF2, 0.19 eV (57%) in RPBE. An apparent activation energy of sticking is only a rough measure of the saddle's energy from the gas. RPBE has no dispersion term, so can put a state that dispersion binds, as it does a large adsorbed molecule, far too high. The methods' agreement is therefore also counted without it."], "members": [{"member": "(000-1)-2×2 with metal adatoms, at an adatom and the nearest rest atom (bare In and bare N)", "r²SCAN+rVV10": 0.02, "HSE06-D3(BJ)": 0.01, "rev-vdW-DF2": 0.02, "RPBE": 0.03}, {"member": "(0001)-2×2 with metal adatoms, at an adatom and the nearest rest atom (bare In and bare In)", "r²SCAN+rVV10": 0.28, "HSE06-D3(BJ)": 0.22, "rev-vdW-DF2": 0.35, "RPBE": 0.52}, {"member": "(10-10), at two bonded surface atoms (bare In and bare N)", "note": "A path with no barrier was found."}, {"member": "(11-20), at two bonded surface atoms (bare In and bare N)", "note": "Only a part of the step has a saddle."}], "agreement": {"margin": 0.03, "all methods but RPBE": {"on_each_member's_sign": {"agree": 1, "disagree": 0, "too_close_to_tell": 1}, "on_each_pair's_order": {"agree": 1, "disagree": 0}}, "all methods": {"on_each_member's_sign": {"agree": 1, "disagree": 0, "too_close_to_tell": 1}, "on_each_pair's_order": {"agree": 1, "disagree": 0}}, "HSE06-D3(BJ) against r²SCAN+rVV10": {"on_each_member's_sign": {"agree": 1, "disagree": 0, "too_close_to_tell": 1}, "on_each_pair's_order": {"agree": 1, "disagree": 0}, "mean_difference": -0.035, "mean_absolute_difference_as_percent_of_the_mean_size": 23.3, "mean_absolute_difference_in_changes_between_members_as_percent_of_their_mean_size": 19.2}, "rev-vdW-DF2 against r²SCAN+rVV10": {"on_each_member's_sign": {"agree": 1, "disagree": 0, "too_close_to_tell": 1}, "on_each_pair's_order": {"agree": 1, "disagree": 0}, "mean_difference": 0.035, "mean_absolute_difference_as_percent_of_the_mean_size": 23.3, "mean_absolute_difference_in_changes_between_members_as_percent_of_their_mean_size": 26.9}, "RPBE against r²SCAN+rVV10": {"on_each_member's_sign": {"agree": 1, "disagree": 0, "too_close_to_tell": 1}, "on_each_pair's_order": {"agree": 1, "disagree": 0}, "mean_difference": 0.125, "mean_absolute_difference_as_percent_of_the_mean_size": 83.3, "mean_absolute_difference_in_changes_between_members_as_percent_of_their_mean_size": 88.5}}}, {"quantity": "the largest rise on the whole way from the reactants to the products, any desorption included, in eV", "methods_and_checks": ["Plane-wave PAW DFT on slabs in the DFT code, with no zero-point terms. A learned potential proposed the structures, r²SCAN+rVV10 converged them, and any other method is a single point on those. This sort of step missed our check against measurements. Against 3 measured activation energies of hydrides' and HCl's sticking on Si(001) and Ge(001), with zero-point terms added and the lowest of our mechanisms for each, r²SCAN+rVV10 was off by 0.33 eV on average (98% of their mean size), and too low in each. On the same structures the error was 0.26 eV (77%) in HSE06-D3(BJ), 0.21 eV (62%) in rev-vdW-DF2, 0.19 eV (57%) in RPBE. An apparent activation energy of sticking is only a rough measure of the saddle's energy from the gas. RPBE has no dispersion term, so can put a state that dispersion binds, as it does a large adsorbed molecule, far too high. The methods' agreement is therefore also counted without it."], "members": [{"member": "(000-1)-2×2 with metal adatoms, at an adatom and the nearest rest atom (bare In and bare N)", "r²SCAN+rVV10": 0.02, "HSE06-D3(BJ)": 0.01, "rev-vdW-DF2": 0.02, "RPBE": 0.03}, {"member": "(0001)-2×2 with metal adatoms, at an adatom and the nearest rest atom (bare In and bare In)", "r²SCAN+rVV10": 0.28, "HSE06-D3(BJ)": 0.22, "rev-vdW-DF2": 0.36, "RPBE": 0.58}, {"member": "(10-10), at two bonded surface atoms (bare In and bare N)", "note": "A path with no barrier was found. The rise from the adsorbed complex is unknown."}, {"member": "(11-20), at two bonded surface atoms (bare In and bare N)", "note": "Its own record lists a doubt. One of its bonds parts where no saddle was located, so its value may be too low. Its saddle is very loose, or another motion's.", "r²SCAN+rVV10": 0.4, "HSE06-D3(BJ)": 0.42, "rev-vdW-DF2": 0.37, "RPBE": 0.31, "ωB97M-V": 0.43}], "agreement": {"margin": 0.03, "all methods but RPBE": {"on_each_member's_sign": {"agree": 2, "disagree": 0, "too_close_to_tell": 1}, "on_each_pair's_order": {"agree": 2, "disagree": 0, "too_close_to_tell": 1}}, "all methods": {"on_each_member's_sign": {"agree": 2, "disagree": 0, "too_close_to_tell": 1}, "on_each_pair's_order": {"agree": 2, "disagree": 1}}, "HSE06-D3(BJ) against r²SCAN+rVV10": {"on_each_member's_sign": {"agree": 2, "disagree": 0, "too_close_to_tell": 1}, "on_each_pair's_order": {"agree": 3, "disagree": 0}, "mean_difference": -0.0167, "mean_absolute_difference_as_percent_of_the_mean_size": 12.9, "mean_absolute_difference_in_changes_between_members_as_percent_of_their_mean_size": 21.1}, "rev-vdW-DF2 against r²SCAN+rVV10": {"on_each_member's_sign": {"agree": 2, "disagree": 0, "too_close_to_tell": 1}, "on_each_pair's_order": {"agree": 2, "disagree": 0, "too_close_to_tell": 1}, "mean_difference": 0.0167, "mean_absolute_difference_as_percent_of_the_mean_size": 15.7, "mean_absolute_difference_in_changes_between_members_as_percent_of_their_mean_size": 28.9}, "RPBE against r²SCAN+rVV10": {"on_each_member's_sign": {"agree": 2, "disagree": 0, "too_close_to_tell": 1}, "on_each_pair's_order": {"agree": 2, "disagree": 1}, "mean_difference": 0.0733, "mean_absolute_difference_as_percent_of_the_mean_size": 57.1, "mean_absolute_difference_in_changes_between_members_as_percent_of_their_mean_size": 102.6}}}, {"quantity": "the saddle's energy from the gas, in eV", "methods_and_checks": ["Plane-wave PAW DFT on slabs in the DFT code, with no zero-point terms. A learned potential proposed the structures, r²SCAN+rVV10 converged them, and any other method is a single point on those. This sort of step missed our check against measurements. Against 3 measured activation energies of hydrides' and HCl's sticking on Si(001) and Ge(001), with zero-point terms added and the lowest of our mechanisms for each, r²SCAN+rVV10 was off by 0.33 eV on average (98% of their mean size), and too low in each. On the same structures the error was 0.26 eV (77%) in HSE06-D3(BJ), 0.21 eV (62%) in rev-vdW-DF2, 0.19 eV (57%) in RPBE. An apparent activation energy of sticking is only a rough measure of the saddle's energy from the gas. RPBE has no dispersion term, so can put a state that dispersion binds, as it does a large adsorbed molecule, far too high. The methods' agreement is therefore also counted without it."], "members": [{"member": "(000-1)-2×2 with metal adatoms, at an adatom and the nearest rest atom (bare In and bare N)", "r²SCAN+rVV10": -3.01, "HSE06-D3(BJ)": -3.28, "rev-vdW-DF2": -2.42, "RPBE": -1.23}, {"member": "(0001)-2×2 with metal adatoms, at an adatom and the nearest rest atom (bare In and bare In)", "r²SCAN+rVV10": -1.01, "HSE06-D3(BJ)": -1.34, "rev-vdW-DF2": -0.61, "RPBE": 0.27}, {"member": "(10-10), at two bonded surface atoms (bare In and bare N)", "note": "A path with no barrier was found."}, {"member": "(11-20), at two bonded surface atoms (bare In and bare N)", "note": "Only a part of the step has a saddle."}], "agreement": {"margin": 0.03, "all methods but RPBE": {"on_each_member's_sign": {"agree": 2, "disagree": 0}, "on_each_pair's_order": {"agree": 1, "disagree": 0}}, "all methods": {"on_each_member's_sign": {"agree": 1, "disagree": 1}, "on_each_pair's_order": {"agree": 1, "disagree": 0}}, "HSE06-D3(BJ) against r²SCAN+rVV10": {"on_each_member's_sign": {"agree": 2, "disagree": 0}, "on_each_pair's_order": {"agree": 1, "disagree": 0}, "mean_difference": -0.3, "mean_absolute_difference_as_percent_of_the_mean_size": 14.9, "mean_absolute_difference_in_changes_between_members_as_percent_of_their_mean_size": 3.0}, "rev-vdW-DF2 against r²SCAN+rVV10": {"on_each_member's_sign": {"agree": 2, "disagree": 0}, "on_each_pair's_order": {"agree": 1, "disagree": 0}, "mean_difference": 0.495, "mean_absolute_difference_as_percent_of_the_mean_size": 24.6, "mean_absolute_difference_in_changes_between_members_as_percent_of_their_mean_size": 9.5}, "RPBE against r²SCAN+rVV10": {"on_each_member's_sign": {"agree": 1, "disagree": 1}, "on_each_pair's_order": {"agree": 1, "disagree": 0}, "mean_difference": 1.53, "mean_absolute_difference_as_percent_of_the_mean_size": 76.1, "mean_absolute_difference_in_changes_between_members_as_percent_of_their_mean_size": 25.0}}}, {"quantity": "the adsorption energy, in eV", "methods_and_checks": ["Plane-wave PAW DFT on slabs in the DFT code, with no zero-point terms. A learned potential proposed the structures, r²SCAN+rVV10 converged them, and any other method is a single point on those. This sort of step missed our check against measurements. Against 3 measured activation energies of hydrides' and HCl's sticking on Si(001) and Ge(001), with zero-point terms added and the lowest of our mechanisms for each, r²SCAN+rVV10 was off by 0.33 eV on average (98% of their mean size), and too low in each. On the same structures the error was 0.26 eV (77%) in HSE06-D3(BJ), 0.21 eV (62%) in rev-vdW-DF2, 0.19 eV (57%) in RPBE. An apparent activation energy of sticking is only a rough measure of the saddle's energy from the gas. RPBE has no dispersion term, so can put a state that dispersion binds, as it does a large adsorbed molecule, far too high. The methods' agreement is therefore also counted without it."], "members": [{"member": "(000-1)-2×2 with metal adatoms, at an adatom and the nearest rest atom (bare In and bare N)", "r²SCAN+rVV10": -3.03, "HSE06-D3(BJ)": -3.29, "rev-vdW-DF2": -2.44, "RPBE": -1.26}, {"member": "(0001)-2×2 with metal adatoms, at an adatom and the nearest rest atom (bare In and bare In)", "r²SCAN+rVV10": -1.29, "HSE06-D3(BJ)": -1.52, "rev-vdW-DF2": -0.91, "RPBE": -0.07}, {"member": "(10-10), at two bonded surface atoms (bare In and bare N)", "r²SCAN+rVV10": -2.47, "HSE06-D3(BJ)": -2.6, "rev-vdW-DF2": -2.05, "RPBE": -0.95}, {"member": "(11-20), at two bonded surface atoms (bare In and bare N)", "note": "Its own record lists a doubt.", "r²SCAN+rVV10": -2.81, "HSE06-D3(BJ)": -2.97, "rev-vdW-DF2": -2.31, "RPBE": -1.19, "ωB97M-V": -2.93}], "agreement": {"margin": 0.03, "all methods but RPBE": {"on_each_member's_sign": {"agree": 4, "disagree": 0}, "on_each_pair's_order": {"agree": 6, "disagree": 0}}, "all methods": {"on_each_member's_sign": {"agree": 4, "disagree": 0}, "on_each_pair's_order": {"agree": 6, "disagree": 0}}, "HSE06-D3(BJ) against r²SCAN+rVV10": {"on_each_member's_sign": {"agree": 4, "disagree": 0}, "on_each_pair's_order": {"agree": 6, "disagree": 0}, "mean_difference": -0.195, "mean_absolute_difference_as_percent_of_the_mean_size": 8.1, "mean_absolute_difference_in_changes_between_members_as_percent_of_their_mean_size": 8.3}, "rev-vdW-DF2 against r²SCAN+rVV10": {"on_each_member's_sign": {"agree": 4, "disagree": 0}, "on_each_pair's_order": {"agree": 6, "disagree": 0}, "mean_difference": 0.473, "mean_absolute_difference_as_percent_of_the_mean_size": 19.7, "mean_absolute_difference_in_changes_between_members_as_percent_of_their_mean_size": 12.8}, "RPBE against r²SCAN+rVV10": {"on_each_member's_sign": {"agree": 4, "disagree": 0}, "on_each_pair's_order": {"agree": 6, "disagree": 0}, "mean_difference": 1.53, "mean_absolute_difference_as_percent_of_the_mean_size": 63.9, "mean_absolute_difference_in_changes_between_members_as_percent_of_their_mean_size": 31.5}}}, {"quantity": "the reaction energy, in eV", "methods_and_checks": ["Plane-wave PAW DFT on slabs in the DFT code, with no zero-point terms. A learned potential proposed the structures, r²SCAN+rVV10 converged them, and any other method is a single point on those. This sort of step missed our check against measurements. Against 3 measured activation energies of hydrides' and HCl's sticking on Si(001) and Ge(001), with zero-point terms added and the lowest of our mechanisms for each, r²SCAN+rVV10 was off by 0.33 eV on average (98% of their mean size), and too low in each. On the same structures the error was 0.26 eV (77%) in HSE06-D3(BJ), 0.21 eV (62%) in rev-vdW-DF2, 0.19 eV (57%) in RPBE. An apparent activation energy of sticking is only a rough measure of the saddle's energy from the gas. RPBE has no dispersion term, so can put a state that dispersion binds, as it does a large adsorbed molecule, far too high. The methods' agreement is therefore also counted without it."], "members": [{"member": "(000-1)-2×2 with metal adatoms, at an adatom and the nearest rest atom (bare In and bare N)", "r²SCAN+rVV10": -3.67, "HSE06-D3(BJ)": -4.04, "rev-vdW-DF2": -3.22, "RPBE": -2.33}, {"member": "(0001)-2×2 with metal adatoms, at an adatom and the nearest rest atom (bare In and bare In)", "r²SCAN+rVV10": -1.02, "HSE06-D3(BJ)": -1.36, "rev-vdW-DF2": -0.6, "RPBE": 0.33}, {"member": "(10-10), at two bonded surface atoms (bare In and bare N)", "r²SCAN+rVV10": -2.93, "HSE06-D3(BJ)": -3.1, "rev-vdW-DF2": -2.6, "RPBE": -1.65}, {"member": "(11-20), at two bonded surface atoms (bare In and bare N)", "note": "Its own record lists a doubt.", "r²SCAN+rVV10": -2.56, "HSE06-D3(BJ)": -2.73, "rev-vdW-DF2": -2.21, "RPBE": -1.17, "ωB97M-V": -2.73}], "agreement": {"margin": 0.03, "all methods but RPBE": {"on_each_member's_sign": {"agree": 4, "disagree": 0}, "on_each_pair's_order": {"agree": 6, "disagree": 0}}, "all methods": {"on_each_member's_sign": {"agree": 3, "disagree": 1}, "on_each_pair's_order": {"agree": 6, "disagree": 0}}, "HSE06-D3(BJ) against r²SCAN+rVV10": {"on_each_member's_sign": {"agree": 4, "disagree": 0}, "on_each_pair's_order": {"agree": 6, "disagree": 0}, "mean_difference": -0.263, "mean_absolute_difference_as_percent_of_the_mean_size": 10.3, "mean_absolute_difference_in_changes_between_members_as_percent_of_their_mean_size": 9.3}, "rev-vdW-DF2 against r²SCAN+rVV10": {"on_each_member's_sign": {"agree": 4, "disagree": 0}, "on_each_pair's_order": {"agree": 6, "disagree": 0}, "mean_difference": 0.387, "mean_absolute_difference_as_percent_of_the_mean_size": 15.2, "mean_absolute_difference_in_changes_between_members_as_percent_of_their_mean_size": 5.2}, "RPBE against r²SCAN+rVV10": {"on_each_member's_sign": {"agree": 3, "disagree": 1}, "on_each_pair's_order": {"agree": 6, "disagree": 0}, "mean_difference": 1.34, "mean_absolute_difference_as_percent_of_the_mean_size": 52.7, "mean_absolute_difference_in_changes_between_members_as_percent_of_their_mean_size": 4.1}}}]}